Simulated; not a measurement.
{"material": "Cd(0001) on SnO(001) (litharge structure)", "family": "metal films on oxides and halides", "design": {"metal": "Cd(0001)", "substrate": "SnO(001)"}, "interface": "Cd(0001) on SnO(001) (litharge structure)", "metal_structure": "hcp", "model": "A clean film on a clean face, at 0 K. It is strained to a common cell with at least six of its atoms to a layer, and never to a smaller one or a multiple of that, even where the two lattices match, so it usually meets the face at many different sites. The work of adhesion is the work to part them, or twice the metal's surface energy if that is less. The contact angle follows from it by the Young–Dupré equation.", "method": "r²SCAN+rVV10 with PAW, in the DFT code. The learned potential PET-MAD searched for the face's reconstruction and the film's placing, and DFT relaxed the lowest that it found, with the ceramic's lower half held and the film's outer layers rigid. There is no dipole correction. Each material's crystal, the ceramic's surface energy and the metal's were calculated once beforehand, and aren't among this design's timed runs. The crystals are from the DFT code, and a surface energy whose method isn't given above is from the DFT code.", "check_against_measurements": {"summary": "The work of adhesion was compared with published wetting, mostly read at second hand (Harding 1970, Ogino 1973, Li 1992, Gladkikh 2015, and others). Nearly all is of liquid drops, whose works were divided by 0.78, the median ratio of the liquids' measured tensions to the calculated surface energies. On 46 pairs, changes were 0.73 J/m² off, against 0.84 for predicting none, but changes of substrate alone were no better than predicting none, and Fe, Co and Ni on silica came out about 1 J/m² too low. So the least change is supported only for a change of metal. A single contact angle, fitted to all pairs, does better, at 0.60. Pairs that reacted in the laboratory were left out, though some are allowed here, such as Ti on MgO. The angle was not scored, and the height and the barrier are unchecked. Three pairs that were found later, on Y₂O₃ and BaTiO₃, were missed by 0.4 to 0.6 J/m², and leave those figures nearly as they are. Only 16 of the listed crystals were compared, so the rest are unchecked, as are films of Sb, Bi and compounds.", "properties": {"work of adhesion": {"bar": "missed, with an error in a change of 0.73 J/m² where at most 0.45 was allowed, and 73% of signs right where 80% were needed", "least_change_taken_as_resolved": "0.8 J/m²"}}, "failed": {"a work of adhesion's change between two substrates": "an error in a change of 0.68 J/m², against a bar of 0.45 and 0.60 for predicting no change"}}, "work_of_adhesion_J_per_m2": 0.39, "work_to_part_J_per_m2": 0.39, "work_to_part_before_sides_relax_J_per_m2": 0.43, "work_to_part_by_PET_MAD_J_per_m2": 0.23, "given_back_as_sides_relax_J_per_m2": {"film": 0.03, "ceramic": 0.01}, "contact_angle_degrees": 99, "metal_surface_energy_J_per_m2": 0.46, "ceramic_surface_energy_mean_of_both_faces_J_per_m2": 0.26, "first_layer_above_highest_ceramic_atom_angstrom": 3.32, "first_layer_to_nearest_ceramic_atom": {"Cd–Sn": {"least_angstrom": 3.12, "mean_angstrom": 3.7, "film_atoms": 15, "film_atoms_near_the_least": 4, "near_means_within_angstrom": 0.35}, "Cd–O": {"least_angstrom": 4.42, "mean_angstrom": 4.62, "film_atoms": 15, "film_atoms_near_the_least": 13, "near_means_within_angstrom": 0.35}}, "in_the_top_angstrom_of_a_cell_of_the_bare_face": "1 Sn", "area_angstrom2": 115.1, "film_principal_strains": [0.022, -0.0165], "angle_as_laid_between_film_shortest_in_plane_bond_and_face_shortest_repeat_degrees": 0.0, "k_mesh": [3, 3, 1], "electron_barrier_with_HSE06_edges_eV": null, "ceramic_HSE06_gap_on_its_mesh_eV": 0.25, "barrier_range_over_the_middle_atoms_eV": null, "barrier_definition": "The bulk's HSE06 conduction edge, lined up on the electrostatic potential at the slab's middle atoms, less the slab's r²SCAN+rVV10 Fermi level. The range is the span of those atoms' line-ups. That span is between single sites of a thin, relaxed slab, and isn't the mean's error. In 173 test designs the innermost atoms alone moved the mean by at most about 0.25 eV.", "crystals": ["SnO is indexed in P4/nmm, with a = 3.793 Å, c = 4.761 Å, as DFT relaxed it. It started from the Crystallography Open Database's entry 1100021, which PET-MAD relaxed first."], "structure_relaxed_by_PET_MAD": {"cell_angstrom": [[7.586, 7.586, 0.0], [-7.586, 7.586, 0.0], [0.0, 0.0, 30.449]], "elements": ["Sn", "Sn", "Sn", "Sn", "Sn", "Sn", "Sn", "Sn", "O", "O", "O", "O", "O", "O", "O", "O", "O", "O", "O", "O", "O", "O", "O", "O", "Sn", "Sn", "Sn", "Sn", "Sn", "Sn", "Sn", "Sn", "Sn", "Sn", "Sn", "Sn", "Sn", "Sn", "Sn", "Sn", "O", "O", "O", "O", "O", "O", "O", "O", "O", "O", "O", "O", "O", "O", "O", "O", "Sn", "Sn", "Sn", "Sn", "Sn", "Sn", "Sn", "Sn", "Cd", "Cd", "Cd", "Cd", "Cd", "Cd", "Cd", "Cd", "Cd", "Cd", "Cd", "Cd", "Cd", "Cd", "Cd", "Cd", "Cd", "Cd", "Cd", "Cd", "Cd", "Cd", "Cd", "Cd", "Cd", "Cd", "Cd", "Cd", "Cd", "Cd", "Cd", "Cd", "Cd", "Cd", "Cd", "Cd", "Cd", "Cd", "Cd", "Cd", "Cd", "Cd", "Cd", "Cd", "Cd", "Cd", "Cd", "Cd", "Cd", "Cd", "Cd", "Cd", "Cd", "Cd", "Cd", "Cd", "Cd", "Cd", "Cd", "Cd"], "positions_angstrom": [[-3.793, 5.689, 5.5], [-3.793, 9.482, 5.5], [-0.0, 1.896, 5.5], [-0.0, 5.689, 5.5], [-0.0, 9.482, 5.5], [-0.0, 13.274, 5.5], [3.793, 5.689, 5.5], [3.793, 9.482, 5.5], [3.793, 11.378, 6.658], [-3.793, 7.585, 6.658], [-0.0, 15.171, 6.658], [-0.0, 3.792, 6.658], [-0.0, 7.585, 6.658], [-0.0, 11.378, 6.658], [-3.793, 11.378, 6.658], [3.793, 7.585, 6.658], [-1.896, 5.689, 6.658], [-1.896, 9.482, 6.658], [-5.689, 9.482, 6.658], [1.896, 5.689, 6.658], [1.896, 9.482, 6.658], [1.896, 13.275, 6.658], [-1.896, 13.275, 6.658], [5.689, 9.482, 6.658], [-1.896, 3.793, 7.811], [-1.896, 7.586, 7.811], [-5.689, 7.586, 7.811], [1.896, 3.793, 7.811], [1.896, 7.586, 7.811], [1.896, 11.378, 7.811], [-1.896, 11.378, 7.811], [5.689, 7.586, 7.811], [-3.782, 5.691, 10.662], [-3.745, 9.484, 10.678], [0.006, 1.888, 10.728], [0.006, 5.608, 10.661], [0.011, 9.49, 10.648], [0.011, 13.355, 10.675], [3.797, 5.685, 10.658], [3.76, 9.481, 10.679], [3.745, 11.383, 11.844], [-3.721, 7.588, 11.846], [0.006, 15.215, 11.955], [0.002, 3.741, 11.93], [0.007, 7.537, 11.764], [0.011, 11.44, 11.786], [-3.731, 11.382, 11.849], [3.735, 7.579, 11.843], [-1.889, 5.641, 11.837], [-1.831, 9.488, 11.883], [-5.629, 9.478, 11.85], [1.898, 5.635, 11.832], [1.848, 9.485, 11.888], [1.912, 13.331, 11.842], [-1.896, 13.327, 11.835], [5.635, 9.474, 11.857], [-1.935, 3.782, 13.01], [-1.842, 7.554, 12.949], [-5.627, 7.6, 13.015], [1.944, 3.78, 13.01], [1.858, 7.548, 12.948], [1.869, 11.417, 12.96], [-1.851, 11.417, 12.958], [5.64, 7.593, 13.01], [-1.482, 22.192, 16.003], [0.047, 19.692, 16.543], [1.537, 17.096, 16.497], [-4.542, 22.134, 16.182], [-2.968, 19.624, 16.199], [-1.439, 17.096, 16.512], [0.044, 14.479, 16.618], [-6.022, 19.558, 16.042], [-4.456, 17.084, 16.593], [-2.946, 14.56, 16.134], [-9.057, 19.56, 16.03], [-7.546, 17.072, 16.628], [-6.008, 14.61, 16.014], [3.066, 19.635, 16.241], [-3.04, 24.67, 16.587], [-2.976, 23.024, 19.315], [-1.477, 20.519, 19.254], [0.057, 17.988, 19.422], [-5.997, 23.033, 19.316], [-4.501, 20.509, 19.295], [-2.977, 17.993, 19.37], [-1.472, 15.448, 19.323], [-7.528, 20.498, 19.392], [-6.01, 17.989, 19.304], [-4.494, 15.437, 19.321], [-2.968, 12.925, 19.284], [-9.05, 17.99, 19.31], [0.058, 23.017, 19.366], [1.588, 20.518, 19.249], [3.09, 17.993, 19.378], [-1.454, 22.168, 22.163], [0.063, 19.639, 22.163], [1.58, 17.111, 22.163], [-4.488, 22.168, 22.163], [-2.971, 19.639, 22.163], [-1.454, 17.111, 22.163], [0.063, 14.582, 22.163], [-6.006, 19.639, 22.163], [-4.488, 17.111, 22.163], [-2.971, 14.582, 22.163], [-9.04, 19.639, 22.163], [-7.523, 17.111, 22.163], [-6.006, 14.582, 22.163], [3.097, 19.639, 22.163], [-2.971, 24.696, 22.163], [-2.971, 23.01, 24.949], [-1.454, 20.482, 24.949], [0.063, 17.953, 24.949], [-6.006, 23.01, 24.949], [-4.488, 20.482, 24.949], [-2.971, 17.953, 24.949], [-1.454, 15.425, 24.949], [-7.523, 20.482, 24.949], [-6.006, 17.953, 24.949], [-4.488, 15.425, 24.949], [-2.971, 12.896, 24.949], [-9.04, 17.953, 24.949], [0.063, 23.01, 24.949], [1.58, 20.482, 24.949], [3.097, 17.953, 24.949]]}, "structure_relaxed_by_DFT": {"cell_angstrom": [[7.586, 7.586, 0.0], [-7.586, 7.586, 0.0], [0.0, 0.0, 30.449]], "elements": ["Sn", "Sn", "Sn", "Sn", "Sn", "Sn", "Sn", "Sn", "O", "O", "O", "O", "O", "O", "O", "O", "O", "O", "O", "O", "O", "O", "O", "O", "Sn", "Sn", "Sn", "Sn", "Sn", "Sn", "Sn", "Sn", "Sn", "Sn", "Sn", "Sn", "Sn", "Sn", "Sn", "Sn", "O", "O", "O", "O", "O", "O", "O", "O", "O", "O", "O", "O", "O", "O", "O", "O", "Sn", "Sn", "Sn", "Sn", "Sn", "Sn", "Sn", "Sn", "Cd", "Cd", "Cd", "Cd", "Cd", "Cd", "Cd", "Cd", "Cd", "Cd", "Cd", "Cd", "Cd", "Cd", "Cd", "Cd", "Cd", "Cd", "Cd", "Cd", "Cd", "Cd", "Cd", "Cd", "Cd", "Cd", "Cd", "Cd", "Cd", "Cd", "Cd", "Cd", "Cd", "Cd", "Cd", "Cd", "Cd", "Cd", "Cd", "Cd", "Cd", "Cd", "Cd", "Cd", "Cd", "Cd", "Cd", "Cd", "Cd", "Cd", "Cd", "Cd", "Cd", "Cd", "Cd", "Cd", "Cd", "Cd", "Cd", "Cd"], "positions_angstrom": [[-3.793, 5.689, 5.5], [-3.793, 9.482, 5.5], [-0.0, 1.896, 5.5], [-0.0, 5.689, 5.5], [-0.0, 9.482, 5.5], [-0.0, 13.274, 5.5], [3.793, 5.689, 5.5], [3.793, 9.482, 5.5], [3.793, 11.378, 6.658], [-3.793, 7.585, 6.658], [-0.0, 15.171, 6.658], [-0.0, 3.792, 6.658], [-0.0, 7.585, 6.658], [-0.0, 11.378, 6.658], [-3.793, 11.378, 6.658], [3.793, 7.585, 6.658], [-1.896, 5.689, 6.658], [-1.896, 9.482, 6.658], [-5.689, 9.482, 6.658], [1.896, 5.689, 6.658], [1.896, 9.482, 6.658], [1.896, 13.275, 6.658], [-1.896, 13.275, 6.658], [5.689, 9.482, 6.658], [-1.896, 3.793, 7.811], [-1.896, 7.586, 7.811], [-5.689, 7.586, 7.811], [1.896, 3.793, 7.811], [1.896, 7.586, 7.811], [1.896, 11.378, 7.811], [-1.896, 11.378, 7.811], [5.689, 7.586, 7.811], [-3.79, 5.697, 10.275], [-3.745, 9.482, 10.294], [-0.006, 1.892, 10.301], [0.0, 5.62, 10.273], [0.006, 9.486, 10.288], [-0.0, 13.345, 10.276], [3.79, 5.682, 10.274], [3.745, 9.483, 10.292], [3.735, 11.388, 11.438], [-3.727, 7.588, 11.448], [-0.008, 15.215, 11.498], [-0.007, 3.744, 11.486], [0.007, 7.534, 11.39], [0.006, 11.437, 11.396], [-3.735, 11.375, 11.448], [3.728, 7.578, 11.435], [-1.894, 5.643, 11.426], [-1.834, 9.485, 11.5], [-5.644, 9.478, 11.407], [1.894, 5.631, 11.427], [1.846, 9.486, 11.509], [1.9, 13.334, 11.424], [-1.901, 13.322, 11.423], [5.631, 9.479, 11.419], [-1.93, 3.772, 12.605], [-1.854, 7.544, 12.572], [-5.657, 7.613, 12.609], [1.923, 3.763, 12.608], [1.863, 7.536, 12.569], [1.867, 11.432, 12.57], [-1.86, 11.425, 12.574], [5.647, 7.604, 12.605], [-1.481, 22.198, 15.664], [0.056, 19.698, 16.059], [1.54, 17.108, 16.026], [-4.516, 22.132, 15.969], [-2.967, 19.638, 15.918], [-1.42, 17.108, 16.042], [0.057, 14.5, 16.065], [-6.003, 19.58, 15.627], [-4.448, 17.099, 16.108], [-2.956, 14.559, 15.921], [-9.06, 19.584, 15.663], [-7.535, 17.096, 16.108], [-5.999, 14.615, 15.649], [3.079, 19.65, 15.968], [-3.033, 24.685, 16.106], [-2.966, 23.016, 18.791], [-1.465, 20.506, 18.773], [0.054, 17.964, 18.89], [-6.008, 23.016, 18.736], [-4.497, 20.497, 18.859], [-2.978, 17.975, 18.837], [-1.472, 15.429, 18.738], [-7.531, 20.492, 18.906], [-6.014, 17.994, 18.72], [-4.51, 15.432, 18.8], [-2.98, 12.914, 18.847], [-9.049, 17.991, 18.736], [0.056, 23.019, 18.824], [1.573, 20.507, 18.767], [3.087, 17.972, 18.853], [-1.462, 22.159, 21.595], [0.055, 19.63, 21.595], [1.572, 17.102, 21.595], [-4.497, 22.159, 21.595], [-2.98, 19.63, 21.595], [-1.462, 17.102, 21.595], [0.055, 14.573, 21.595], [-6.014, 19.63, 21.595], [-4.497, 17.102, 21.595], [-2.98, 14.573, 21.595], [-9.048, 19.63, 21.595], [-7.531, 17.102, 21.595], [-6.014, 14.573, 21.595], [3.089, 19.63, 21.595], [-2.98, 24.687, 21.595], [-2.98, 23.001, 24.38], [-1.462, 20.473, 24.38], [0.055, 17.944, 24.38], [-6.014, 23.001, 24.38], [-4.497, 20.473, 24.38], [-2.98, 17.944, 24.38], [-1.462, 15.416, 24.38], [-7.531, 20.473, 24.38], [-6.014, 17.944, 24.38], [-4.497, 15.416, 24.38], [-2.98, 12.887, 24.38], [-9.048, 17.944, 24.38], [0.055, 23.001, 24.38], [1.572, 20.473, 24.38], [3.089, 17.944, 24.38]]}, "notes_on_the_results": {"why_null": "Values of electron_barrier_with_HSE06_edges_eV and barrier_range_over_the_middle_atoms_eV that aren't known to be sound are left out."}, "run_times": ["search of a film's placings with PET-MAD (124 atoms): 51 s on 16 vCPUs (AMD EPYC).", "r²SCAN+rVV10 relaxation of a slab, 5 runs (60 to 124 atoms): 34 to 962 s each on 16 vCPUs (AMD EPYC, Intel Xeon).", "r²SCAN+rVV10 relaxation of a joined cell (124 atoms): 1,001 s on 16 vCPUs (Intel Xeon).", "r²SCAN+rVV10 relaxation of a bare slab, 2 runs (64 atoms): 149 to 194 s each on 16 vCPUs (Intel Xeon).", "r²SCAN+rVV10 relaxation of a bare film in the DFT code, 2 runs (60 atoms): 127 to 373 s each on 16 vCPUs (AMD EPYC, Intel Xeon).", "r²SCAN+rVV10 single point of a crystal (4 atoms): 4 s on 16 vCPUs (AMD EPYC).", "HSE06 single point of a crystal (4 atoms): 26 s on 16 vCPUs (Intel Xeon).", "r²SCAN+rVV10 single point of a joined cell (124 atoms): 122 s on 16 vCPUs (AMD EPYC)."]}